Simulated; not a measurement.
{"formula": "Tl2BaPbCl6", "space_group": "P2_1/c", "property": "orbital make-up of the electronic states", "method": {"name": "r²SCAN+rVV10, with Löwdin's projections of the states", "program": "our DFT code", "known_error": "In our tests on 61 crystals, our DFT code and VASP agreed within 0.05 eV on a centre and 1 point on a share nine times in ten, but another choice of orbitals often changes a share by 10 to 60% of itself, and typically moves a centre by 0.1 eV, or by 0.3 for an early metal's d and 0.7 for a metal's p."}, "notes": ["Our DFT code projects the states on free atoms' orbitals, made orthogonal by Löwdin's method, and our own script averages over energy, so counts and shares are approximate.", "A shell's centre is the mean energy of the middle 80% of its filled states, over all its element's atoms, and its marks are the means around their 10% and 90% points. Its count includes its share of the bonds, so a formally empty shell has one too.", "Energies are from the valence-band top, and states are counted down to −17 eV. A shell may have gaps between its marks, so its centre is a mean and needn't be a level. Weight in a distant band can pull a mark far out, and the centre too.", "The shares of the highest filled and the lowest empty state are means over any states that are degenerate with them. Those within 0.3 eV can differ, since a flatter band nearby can outweigh that state.", "The rest of the states lies in shells that aren't named, such as most elements' outer s, or in no orbital, as between the atoms. Most metals' empty p shells aren't projected on, so their neighbours' counts and shares take in part of that weight.", "The empty d shell of Ba is projected on for the shares, and not for the counts.", "The d shell of Ba is wide enough to take in part of the neighbours' states, so its weight in the filled states can be too high.", "These states are calculated without spin–orbit coupling, which would split Ba 5p, Pb 6p and Tl 6p.", "The remaining notes are on the crystal's structure and ground state.", "Without spin–orbit coupling, the gap in r²SCAN+rVV10 of a halide of Tl or Pb is typically about 10% too narrow.", "With spin–orbit coupling a gap in r²SCAN+rVV10 is usually too narrow, so it needn't be nearer the real one than the gap without."], "structure": {"cell": {"a": 7.193, "b": 8.252, "c": 13.057, "beta": 123.74}, "sites": [["Tl", "4e", 0.2872, 0.0902, 0.7487], ["Ba", "2a", 0, 0, 0], ["Pb", "2d", 0.5, 0, 0.5], ["Cl", "4e", 0.1074, 0.0553, 0.2573], ["Cl", "4e", 0.2252, 0.6711, 0.0608], ["Cl", "4e", 0.4174, 0.1883, 0.0672]], "relaxed_in": "r²SCAN+rVV10", "starting_structure": "a calculated one from the Alexandria database"}, "values": {"filled_shells": {"Tl 6s": {"electrons_per_atom": 2.0, "centre_eV": -2.92, "lower_mark_eV": -4.2, "upper_mark_eV": -0.2}, "Tl 6p": {"electrons_per_atom": 0.8, "centre_eV": null, "lower_mark_eV": null, "upper_mark_eV": -1.2}, "Ba 5p": {"electrons_per_atom": 6.0, "centre_eV": -11.03, "lower_mark_eV": -11.6, "upper_mark_eV": -10.8}, "Pb 6s": {"electrons_per_atom": 2.0, "centre_eV": -5.66, "lower_mark_eV": -7.3, "upper_mark_eV": -0.2}, "Pb 6p": {"electrons_per_atom": 1.2, "centre_eV": null, "lower_mark_eV": null, "upper_mark_eV": -2.1}, "Cl 3p": {"electrons_per_atom": 5.6, "centre_eV": -1.61, "lower_mark_eV": -2.9, "upper_mark_eV": -0.6}}, "shares_within_0.3_eV_of_the_valence_band_top_percent": {"Cl 3p": 67, "Tl 6s": 20, "Pb 6s": 9, "Ba 5d": 1, "Tl 6p": 1, "the rest": 2}, "shares_within_0.3_eV_of_the_conduction_band_bottom_percent": {"Tl 6p": 41, "Pb 6p": 30, "Ba 5d": 8, "Cl 3p": 8, "Tl 6s": 1, "the rest": 13}, "shares_of_the_highest_filled_state_percent": {"Cl 3p": 68, "Tl 6s": 15, "Pb 6s": 13, "Tl 6p": 2, "Ba 5d": 1, "the rest": 2}, "shares_of_the_lowest_empty_state_percent": {"Tl 6p": 48, "Pb 6p": 21, "Ba 5d": 10, "Cl 3p": 3, "the rest": 18}}, "ground_state": {"method": "r²SCAN+rVV10", "program": "our DFT code", "energy_above_hull_meV_per_atom": 75, "magnetic_order": "none"}, "notes_on_the_results": {"notes": ["Part of Tl 6p lies far down, among the s bands, which pull its lower mark down to −14.0 eV, and can pull its centre too, which comes out at −4.28 eV, so neither is given as a value.", "Part of Pb 6p lies far down, among the s bands, which pull its lower mark down to −14.0 eV, and can pull its centre too, which comes out at −4.27 eV, so neither is given as a value.", "The highest energy at which Ba 5p holds most of the states is −10.95 eV, and the next band begins 1.45 eV above that."]}, "run_times": {"this_property": ["Our DFT code, r²SCAN+rVV10 single point with density of states, 2 runs (20 atoms, 36 k-points, 280-point k-mesh for the density of states): 87 to 97 s each on 16 vCPUs (Intel Xeon).", "Of these, the runs added for the analysis of the shells (methods run: r²SCAN+rVV10) used 26 vCPU-minutes.", "Of these, the runs added for the analysis of the band edges (methods run: r²SCAN+rVV10) used 23 vCPU-minutes.", "A calculation may also rest on runs that weren't added for it."]}}